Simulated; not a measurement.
{"formula": "Sr3Ni6Si2P4", "space_group": "Immm", "property": "relaxed structure and formation energy", "method": {"name": "r²SCAN", "program": "dft", "known_error": "On compounds other than oxides and halides in our tests, it missed measured formation enthalpies by 0.06 eV per atom and volumes by 1.6% on average. Its competing phases and elements may have used any of our builds. Put on one zero, their energies agreed within 0.13 meV per atom in nine of ten, but about one magnetic run in fifty ended in another state."}, "notes": ["A learned potential took the relaxation's first steps, and DFT finished it. No distortion of lower symmetry was looked for, except any that an order of spins or orbitals brings, so the crystal may be unstable against one.", "The hull is built from a list of measured and predicted phases of these elements, in the same method. Most of those were relaxed by a learned potential and then loosely by DFT, which in a few left the potential's cell as it was.", "In our tests the cohesive energies of 22 transition metals missed by 0.4 eV per atom on average, and a compound carries its elements' errors in proportion.", "The states at the Fermi level are averaged over about 0.1 eV.", "A label such as Sr1 counts that element's sites, in the structure's order.", "Our list of phases has no other structure of this formula, so none was compared."], "values": {"formation_energy_eV_per_atom": -0.792, "energy_above_hull_meV_per_atom": 63, "cohesive_energy_eV_per_atom": 4.54, "band_gap_eV": 0.0, "states_at_fermi_level_per_eV_per_atom": 0.56, "unenhanced_sommerfeld_coefficient_mJ_per_K2_per_mol_of_atoms": 1.31, "density_g_per_cm3": 5.3, "volume_Å3_per_atom": 16.6, "magnetic_order": "none", "dimensions_of_bonding": 3, "is_polar": false, "nearest_neighbours_Å": {"Ni–P": 2.22, "Ni–Si": 2.28, "Sr–P": 3.15}, "neighbours": {"Sr1": "8 P at 3.28 Å [SrP₈ cube]", "Sr2": "4 P at 3.15 Å, 4 Si at 3.24 Å and 8 Ni (4 at 3.25, 2 at 3.33 and 2 at 3.34 Å) [2 more P at 3.59 Å]", "Ni1": "2 P at 2.24 Å, 2 Si at 2.32 Å and 4 Ni at 2.70 Å", "Ni2": "3 P (2 at 2.22 and 1 at 2.27 Å), 1 Si at 2.28 Å and 2 Ni at 2.70 Å", "Si": "4 Ni (2 at 2.28 and 2 at 2.32 Å), 1 Si at 2.46 Å and 4 Sr at 3.24 Å", "P": "4 Ni (2 at 2.22, 1 at 2.24 and 1 at 2.27 Å) and 4 Sr (2 at 3.15 and 2 at 3.28 Å) [PNi₄Sr₄ square antiprism]"}, "shortest_distances_of_other_pairs_Å": {"Sr–Sr": 3.66}, "lowest_mixture_of_other_formulas": [{"formula": "Ni2Si", "space_group": "Pnma", "share_of_atoms": 0.3, "formation_energy_eV_per_atom": -0.529, "structure_is_from": "the Materials Project"}, {"formula": "SrNi5P3", "space_group": "Cmcm", "share_of_atoms": 0.3, "formation_energy_eV_per_atom": -0.764, "structure_is_from": "the Materials Project"}, {"formula": "Sr4SiP4", "space_group": "P-43n", "share_of_atoms": 0.3, "formation_energy_eV_per_atom": -1.222, "structure_is_from": "the Materials Project"}, {"formula": "SrNiP", "space_group": "Cmce", "share_of_atoms": 0.1, "formation_energy_eV_per_atom": -1.005, "structure_is_by_analogy": true}], "energy_above_that_mixture_meV_per_atom": 63}, "structure": {"cell": {"a": 3.928, "b": 10.706, "c": 11.844}, "sites": [["Sr", "2a", 0, 0, 0], ["Sr", "4i", 0, 0, 0.3087], ["Ni", "4h", 0, 0.2296, 0.5], ["Ni", "8l", 0, 0.2612, 0.1563], ["Si", "4g", 0, 0.3849, 0], ["P", "8l", 0, 0.3343, 0.3362]], "relaxed_in": "r²SCAN", "before_relaxation": {"source": "a calculated one, made by putting other elements into a structure from the Materials Project or the Crystallography Open Database and relaxing it with the learned potential PET-OMat", "space_group": "Immm", "cell": {"a": 3.951, "b": 10.733, "c": 11.877}, "sites": [["Sr", "2a", 0, 0, 0], ["Sr", "4i", 0, 0, 0.3106], ["Ni", "4h", 0, 0.2318, 0.5], ["Ni", "8l", 0, 0.2592, 0.1552], ["Si", "4g", 0, 0.3852, 0], ["P", "8l", 0, 0.3366, 0.3349]]}}, "notes_on_the_results": {"notes": ["Through its 8 P, Sr1 shares faces with 4 Sr, edges with 4 Sr and 8 Ni, and corners with 16 Ni. Through its 4 P, Sr2 shares a face with 1 Sr, edges with 4 Sr and 2 Ni, and corners with 12 Ni. Through its 2 P, Ni1 shares edges with 2 Sr, and corners with 4 Sr and 6 Ni (Ni–P–Ni 75 to 130°). Through its 3 P, Ni2 shares edges with 2 Sr and 2 Ni, and corners with 8 Sr and 5 Ni (Ni–P–Ni 75 to 130°). That count leaves out Si.", "The formation energy is relative to fcc Sr (ferromagnetic in r²SCAN, unlike the real metal; the moments lower that metal by about 8 meV per Sr atom), ferromagnetic fcc Ni, diamond Si and black P (measured enthalpies usually start from red P or else from white P, which lies higher).", "No lower state came from starting with parallel or opposed spins."]}, "run_times": {"relaxation_and_ground_state": ["The learned potential PET-OMat, first guess at the structure, which DFT may not use (15 atoms): 8 s on 4 vCPUs (Intel Xeon).", "r²SCAN single point, 4 runs (15 atoms): from 13 s (135 k-points, light settings) to 19 s (192 k-points, light settings) on 4 vCPUs (AMD EPYC), summing to 63 s.", "r²SCAN single point, 9 runs: from 9 s (15 atoms, 135 k-points, spin-polarised, light settings) to 25 s (30 atoms, 96 k-points, spin-polarised, light settings) on 16 vCPUs (AMD EPYC), summing to 2.1 min.", "r²SCAN relaxation (15 atoms, 160 k-points, 6 steps): 19 s on 16 vCPUs (AMD EPYC).", "r²SCAN single point with band energies (15 atoms, 192 k-points, bands at 166 k-points): 21 s on 16 vCPUs (AMD EPYC).", "Together these used 48 vCPU-minutes."]}}